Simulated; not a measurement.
{"formula": "SrCu3Zn2", "space_group": "Cmcm", "property": "relaxed structure and formation energy", "method": {"name": "r²SCAN", "program": "dft", "known_error": "On alloys and other crystals with few anions or none in our tests, it missed measured formation enthalpies by 0.05 eV per atom and volumes by 1.5% on average. Its competing phases and elements may have used any of our builds. Put on one zero, their energies agreed within 0.13 meV per atom in nine of ten, but about one magnetic run in fifty ended in another state."}, "notes": ["A learned potential took the relaxation's first steps, and DFT finished it. No distortion of lower symmetry was looked for, except any that an order of spins or orbitals brings, so the crystal may be unstable against one.", "The hull is built from a list of measured and predicted phases of these elements, in the same method. Most of those were relaxed by a learned potential and then loosely by DFT, which in a few left the potential's cell as it was.", "In our tests the cohesive energies of 22 transition metals missed by 0.4 eV per atom on average, and a compound carries its elements' errors in proportion.", "The states at the Fermi level are averaged over about 0.1 eV.", "A label such as Cu1 counts that element's sites, in the structure's order.", "The formation energy is relative to fcc Sr (ferromagnetic in r²SCAN, unlike the real metal; the moments lower that metal by about 8 meV per Sr atom), fcc Cu and hcp Zn.", "Our list of phases has no other structure of this formula, so none was compared."], "structure": {"cell": {"a": 10, "b": 8.222, "c": 5.067}, "sites": [["Sr", "4c", 0, 0.1844, 0.25], ["Cu", "4c", 0, 0.5746, 0.25], ["Cu", "8g", 0.1954, 0.7637, 0.25], ["Zn", "8e", 0.288, 0, 0]], "relaxed_in": "r²SCAN", "before_relaxation": {"source": "a calculated one from the Alexandria database", "space_group": "Cmcm", "cell": {"a": 10.115, "b": 8.309, "c": 5.154}, "sites": [["Sr", "4c", 0, 0.1854, 0.25], ["Cu", "4c", 0, 0.5741, 0.25], ["Cu", "8g", 0.1929, 0.7658, 0.25], ["Zn", "8e", 0.2876, 0, 0]]}}, "values": {"formation_energy_eV_per_atom": -0.151, "energy_above_hull_meV_per_atom": 10, "cohesive_energy_eV_per_atom": 2.89, "band_gap_eV": 0.0, "states_at_fermi_level_per_eV_per_atom": 0.44, "unenhanced_sommerfeld_coefficient_mJ_per_K2_per_mol_of_atoms": 1.03, "density_g_per_cm3": 6.52, "volume_Å3_per_atom": 17.36, "magnetic_order": "none", "dimensions_of_bonding": 3, "is_polar": false, "nearest_neighbours_Å": {"Cu–Cu": 2.5, "Cu–Zn": 2.5, "Sr–Cu": 3.12}, "neighbours": {"Sr": "11 Cu (9 at 3.12 to 3.23 and 2 at 3.97 Å), 8 Zn (4 at 3.49 and 4 at 3.58 Å) and 2 Sr at 3.95 Å", "Cu1": "4 Cu (2 at 2.50 and 2 at 2.81 Å), 4 Zn at 2.54 Å and 3 Sr (1 at 3.21 and 2 at 3.22 Å)", "Cu2": "3 Cu (1 at 2.50 and 2 at 2.77 Å), 4 Zn (2 at 2.50 and 2 at 2.52 Å) and 4 Sr (1 at 3.12, 2 at 3.23 and 1 at 3.97 Å) [2 more Cu at 3.91 to 3.98 Å]", "Zn": "6 Cu (2 at 2.50, 2 at 2.52 and 2 at 2.54 Å), 2 Zn at 2.53 Å and 4 Sr (2 at 3.49 and 2 at 3.58 Å) [distorted icosahedron]"}, "lowest_mixture_of_other_formulas": [{"formula": "SrCu2Zn", "space_group": "R-3m", "share_of_atoms": 0.381, "formation_energy_eV_per_atom": -0.161, "structure_is_from": "OQMD"}, {"formula": "SrCu9Zn4", "space_group": "I4/mcm", "share_of_atoms": 0.333, "formation_energy_eV_per_atom": -0.118, "structure_is_from": "Alexandria"}, {"formula": "SrCu2Zn3", "space_group": "Cmcm", "share_of_atoms": 0.286, "formation_energy_eV_per_atom": -0.209, "structure_is_from": "Alexandria"}], "energy_above_that_mixture_meV_per_atom": 10}, "notes_on_the_results": {"notes": ["The relaxed crystal is itself among the listed phases, one from Alexandria.", "No lower state came from starting with parallel spins."]}, "run_times": {"relaxation_and_ground_state": ["The learned potential PET-MAD, first guess at the structure, which DFT may not use (12 atoms): 17 s on 4 vCPUs (AMD EPYC).", "r²SCAN single point, 4 runs (12 atoms): from 11 s (48 k-points, spin-polarised) to 24 s (180 k-points, spin-polarised, light settings) on 4 vCPUs (AMD EPYC), summing to 70 s.", "r²SCAN single point (12 atoms, 448 k-points): 12 s on 16 vCPUs (AMD EPYC).", "r²SCAN relaxation (12 atoms, 192 k-points, 5 steps): 15 s on 16 vCPUs (AMD EPYC).", "r²SCAN single point with band energies (12 atoms, 200 k-points, bands at 185 k-points): 13 s on 16 vCPUs (AMD EPYC).", "Together these used 16 vCPU-minutes."]}}